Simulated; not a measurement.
{"formula": "Bi3SbTe6", "space_group": "R-3m", "property": "point defect", "of": {"defect": "I on Te's site", "site": ["Te", "3a", 0, 0, 0]}, "method": {"name": "r²SCAN+rVV10 supercell at one k-point, searched from several starting structures in PBEsol, corrected for its size, and set against HSE06's band edges, with the energies of the states that are stable or nearly so from a larger supercell of 120 atoms", "program": "VASP 6.6.1, with our DFT code for the band edges and the permittivity, and pydefect 0.10.1 for the correction", "known_error": "Twenty donors' levels were 0.15 eV from measured ones on average, but the seven deeper than 0.1 eV were 0.4 off and the worst 1.4; formation energies were 0.5 eV off for Schottky and Frenkel pairs, nearly all in halides, and a like calculation of neutral oxygen vacancies was 0.8 eV off; those tests had no larger supercell."}, "notes": ["I₂ is taken as no richer than at 1000 K and 1 bar, and all else is at 0 K.", "Only the nearest neighbours are listed, so longer bonds may be left out. An element's sites are numbered in the order in which the structure lists them.", "The remaining notes are on the crystal's structure and ground state.", "The ground state's band edges weren't searched for again with spin–orbit coupling, so its gap with that may be too wide. The ground state's two gaps alone don't show whether spin–orbit coupling has inverted the bands.", "Without spin–orbit coupling, the gap in r²SCAN+rVV10 of a compound of Pb, Bi or Po can be far wider than the real one, as it is in PbTe and Bi₂Te₃.", "With spin–orbit coupling a gap in r²SCAN+rVV10 is usually too narrow, unless the bands are inverted, so it needn't be nearer the real one than the gap without."], "structure": {"cell": {"a": 8.737, "c": 31.327}, "sites": [["Bi", "18h", 0.1659, 0.8341, 0.7316], ["Sb", "6c", 0, 0, 0.3972], ["Te", "3a", 0, 0, 0], ["Te", "6c", 0, 0, 0.2126], ["Te", "9e", 0.5, 0, 0], ["Te", "18h", 0.162, 0.838, 0.5481]], "relaxed_in": "r²SCAN+rVV10", "starting_structure": "an ordered model of a disordered alloy, made by putting other elements into a structure from the Materials Project or the Crystallography Open Database and relaxing it with the learned potential PET-OMat"}, "values": {"host_band_gap_eV": 0.71, "stable_charges": [1, 0], "further_charges_may_be_stable": true, "transition_levels": [{"charges": "+1/0", "above_valence_band_eV": 0.71, "below_conduction_band_eV": 0.0, "kind": "shallow donor"}], "formation_energy_with_fermi_level_at_valence_band_top_eV": {"+1": 0.41, "0": 1.12}, "formation_energy_with_fermi_level_in_mid_gap_eV": 0.77, "growth_for_these_energies": {"favours_the_defect": "most", "chemical_potentials_from_elements_at_0_K_eV": {"I": -1.06, "Te": -0.23}, "in_equilibrium_with": ["I₂ gas at 1000 K and 1 bar", "elemental Sb", "solid Bi₂Te₃ from the Materials Project"]}}, "ground_state": {"method": "r²SCAN+rVV10", "program": "our DFT code", "energy_above_hull_meV_per_atom": 0, "magnetic_order": "none"}, "notes_on_the_results": {"notes": ["Charges from +3 to −1 were calculated, in a supercell of 60 atoms whose images lie 11.6 Å apart. There, at one mean-value k-point, away from Γ, VASP relaxed 54 defect structures with PBEsol, and then, with r²SCAN+rVV10, the best at each charge that the defect held. A relaxation stops, often at its first step in the second functional, once it is predicted to gain under 4 meV more in the first or 8 meV in the second, and that gain is counted. One that runs out of steps may have up to 50 meV left. The size correction (after Kumagai and Oba) uses a static permittivity of 25 to 124 by axis. Each of three sites of Te had its own search through the charges. The numbers here are for the site Te1, on which the defect costs least in r²SCAN+rVV10, to within 0.05 eV, at a charge of +1. Of the four sites that Te has, only three were calculated.", "Aligned by the mean electrostatic potential, HSE06's valence-band top lies 0.14 eV below r²SCAN+rVV10's, and its conduction-band bottom 0.03 eV above r²SCAN+rVV10's, whose gap is 0.55 eV with the supercell's settings. These values leave out spin–orbit coupling, which narrows the ground state's gap by 0.41 eV. Unless it is said below, a deep level stays put while those edges move, so its depth changes by that edge's shift.", "With r²SCAN+rVV10, VASP also relaxed the states that are stable or nearly so in a larger supercell, of 120 atoms whose images lie 16.9 Å apart, and corrected them likewise. That changed their energies by 0.00 eV at +1. The results include those changes, while the structures and any other state's energy are the first cell's. Counting from the valence-band top, the first cell alone gave (+1/0) shallow, under 0.01 eV from the conduction-band bottom by a hydrogen-like model.", "The level (+1/0) is shallow: no deeper state of its electron was found by a search that began in PBEsol, and a hydrogen-like model with a calculated band mass of 0.19 free-electron masses binds it by under 0.01 eV.", "At a charge of +1, it has 6 Bi at 3.39 Å, where Te had 6 Bi at 3.25 Å.", "At a charge of −1 each of the search's usual starting structures that settled in PBEsol, on this site and two others, left the extra electrons in its conduction band, which lies too low, or just below it, in an orbital that reaches far from the defect. In the perfect supercell, the best of nine other k-points puts the lowest empty level 0.14 eV higher than the usual one does. So twelve distorted starting structures were relaxed again at that k-point, whose total energies can't be set against the usual one's. None on this site gave a settled structure with those electrons localised below the usual k-point's conduction band. A DX centre isn't ruled out.", "The levels on the other sites are only for information, and are from r²SCAN+rVV10's energies in the first supercell, counted from HSE06's valence-band top. On Te2 it costs 0.02 eV more in mid-gap, and has (+1/0) shallow, under 0.01 eV from the conduction-band bottom by a hydrogen-like model. On Te3 it costs as much in mid-gap, and has (+1/0) shallow, under 0.01 eV from the conduction-band bottom by a hydrogen-like model."]}, "run_times": {"this_property": ["Our DFT code, r²SCAN single point (20 atoms, 16 k-points): 9 s on 4 vCPUs (AMD EPYC).", "Our DFT code, r²SCAN single point (20 atoms, 108 k-points): 12 s on 16 vCPUs (AMD EPYC).", "Our DFT code, r²SCAN single point with band energies, 2 runs (20 atoms, 36 k-points): 12 s (bands at 14 k-points) and 15 s (bands at 39 k-points) on 16 vCPUs (AMD EPYC).", "Our DFT code, r²SCAN single point with band energies (20 atoms, 36 k-points, bands at 4 k-points): 22 s on 4 vCPUs (AMD EPYC).", "Our DFT code, HSE06 single point with band energies (20 atoms, 25 k-points, bands at 5 k-points): 4.0 min on 32 vCPUs (AMD EPYC).", "Our DFT code, r²SCAN DFPT Γ-point phonons, permittivity and Born charges with their ground state (20 atoms, 108 k-points, 108-point k-mesh for the density and further k-points of its own for the field's response): 15 min on 16 vCPUs (Intel Xeon).", "pydefect, finite-size charge corrections, 52 runs: 2 to 4 s each on 4 vCPUs, summing to 2.7 min.", "Its runs, timed or not, include those on the perfect crystal, and any on an element, but not those behind its hull of competing phases."]}}